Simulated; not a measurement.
{"formula": "TiV2Rh9", "space_group": "P4/mmm", "property": "electric field gradients and quadrupole couplings", "method": {"name": "r²SCAN", "program": "dft", "known_error": "In our tests on 74 crystals, 83 quadrupole couplings of various elements lay typically 10% from the measured ones, and within 25% four times in five, though small ones can be far off."}, "notes": ["The gradients are for atoms at rest. Vzz is the tensor's principal value of largest size. A coupling is the size of eQVzz/h, for the isotope's tabulated quadrupole moment Q (Stone, IAEA, INDC(NDS)-0833, 2021). A site's number counts its element's sites in the structure's order."], "caution": "Some of these results are doubtful; see the notes after them.", "structure": {"cell": {"a": 3.788, "c": 11.376}, "sites": [["Ti", "1a", 0, 0, 0], ["V", "2g", 0, 0, 0.3323], ["Rh", "1c", 0.5, 0.5, 0], ["Rh", "2e", 0, 0.5, 0.5], ["Rh", "2h", 0.5, 0.5, 0.3353], ["Rh", "4i", 0, 0.5, 0.1718]], "relaxed_in": "r²SCAN", "starting_structure": "a calculated one from the Alexandria database"}, "values": {"sites": {"Ti": {"Vzz_1e21_V_per_m2": 0.19, "asymmetry": 0.0, "isotope": "49Ti", "quadrupole_coupling_size_MHz": 1.13, "highest_NQR_line_MHz": 0.242}, "V": {"Vzz_1e21_V_per_m2": 0.0}, "Rh1": {"Vzz_1e21_V_per_m2": -3.65, "asymmetry": 0.0}, "Rh2": {"Vzz_1e21_V_per_m2": -2.48, "asymmetry": 0.07}, "Rh3": {"Vzz_1e21_V_per_m2": -2.59, "asymmetry": 0.0}, "Rh4": {"Vzz_1e21_V_per_m2": -3.01, "asymmetry": 0.04}}}, "ground_state": {"method": "r²SCAN", "program": "dft", "energy_above_hull_meV_per_atom": 0, "magnetic_order": "none"}, "notes_on_the_results": {"notes": ["At V, Vzz is under 0.005 in size, and is counted as zero.", "At Ti, Rh1, Rh2, Rh3 and Rh4, a coarser mesh of k-points may change the gradient by up to a quarter, or by 0.04 × 10²¹ V/m² where it is small."]}, "run_times": {"this_property": ["r²SCAN single point with electric field gradients (12 atoms, 1,152 k-points): 13 s on 16 vCPUs (AMD EPYC).", "r²SCAN single point with electric field gradients (12 atoms, 486 k-points): 27 s on 4 vCPUs (AMD EPYC).", "Together these used 5.3 vCPU-minutes."]}}